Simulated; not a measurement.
{"material": "amorphous Zr₀.₆Al₀.₄O₁.₈ on Si", "family": "amorphous insulators on silicon, germanium and other cubic channels", "design": {"channel": "Si", "host": "Zr", "guest": "Al", "share": 0.4, "nitrogen": 0}, "what": "one periodic stack of amorphous Zr₀.₆Al₀.₄O₁.₈ and Si(001), with two interfaces", "formula": "Al16Zr24O88Si88", "method": "A stack is periodic, with two abrupt interfaces on Si(001), and has no native oxide, interlayer, hydrogen or fixed charge. The insulator has just enough extra anions to take the electrons of the faces' cut bonds. The insulator was melted and quenched between the faces by the learned potential PET-MAD, with every mass set to 25 u, under restraints that keep the channel whole, its back bonds free of anions, the anions apart and the film unpolarised. Then r²SCAN relaxed it for up to about eight steps at one k-point, with the channel's inner planes held, and lined up the two sides by the potentials at their atoms. The insulator's edges are medians over 6 cells of the glass alone, which PET-MAD quenched and r²SCAN relaxed. They are from PBE0 with 1/ε∞ of exact exchange, in one snapshot of PET-MAD's zero-point and 300 K vibrations. The channel's edges are HSE06's at r²SCAN's lattice, with the valence edge raised as spin–orbit coupling raises r²SCAN's. The code is our DFT code, but for the channel's lattice and spin–orbit shift and the glass's ε∞, which are VASP's.", "check_against_measurements": {"summary": "This method failed its check, against internal photoemission from one group on 12 channels and photoemission from seven groups on silicon. Between channels, a change in the insulator's conduction edge over the channel's valence edge was 0.68 eV off (root mean square), where 0.5 was allowed and predicting no change gives 0.70. A change of insulator was 0.69 eV off for electrons, against 0.64, and 0.87 for holes, against 0.92. Without silica, both were about twice as far off as predicting no change. Against internal photoemission, the conduction edges of insulators other than silica lay 0.5 eV too low on silicon, on average, and 0.5 eV too high on germanium. Barriers for holes were 0.7 eV too high on average, and Al₂O₃'s and HfO₂'s on silicon 0.9 to 2.3 eV too high. Nine of the alloy channels weren't compared, SiGe among them. The channel's gap, which the barrier for electrons subtracts, is unchecked, as are the density, the permittivity and the bonds.", "properties": {}}, "caveats": ["The potential feels no long-range field, and it sets where the ions near the interface end up, and so the interface's dipole. Melting eight pairs again in r²SCAN moved their mean barriers by up to 0.7 eV, and the standard errors leave that out.", "A stack has a gap if r²SCAN gives it over 0.3 eV at its one k-point. The others are averaged in, and the mean is unsound if they are the majority.", "By our own rule, a cell is partly crystallised if its cations' strongest Bragg peak is over half a perfect crystal's. Glassy ones have 0.15 to 0.4 of it, and some lie between.", "The hybrid's gaps of these glasses can miss those of real films by about 2 eV either way. Silica's is 9.9 eV against a measured 8.9 (Afanas'ev and Stesmans, 2000)."], "why_null": "On silicon, melts by this potential put the conduction edges of Al₂O₃, AlN and ZrO₂ 0.9 to 1.7 eV below those from internal photoemission, so such melts' barriers are left null where the cations are mostly Al or mostly Zr.", "against_photoemission": "This very pair wasn't compared. In the check's ZrO₂ on Si, the insulator's conduction edge over the channel's valence edge is 0.57 eV below the median of 3 series of measurements (whose values span 1.0 eV), and the barrier for holes is 0.30 eV above the median of 3 series of measurements (whose values span 0.6 eV). This design may miss by another amount.", "this_stack": {"electron_barrier_ev": null, "hole_barrier_ev": null, "r2scan_gap_at_one_k_point_ev": 1.204}, "mean_of_all_stacks": {"electron_barrier_ev": null, "hole_barrier_ev": null, "percent_with_a_gap": 100.0}, "partly_crystallised": false, "strongest_bragg_peak_of_the_cations": 0.193, "mean_atom_of_the_channel_faces": {"bonds_to_insulator_anions": 2.0, "bonds_to_insulator_cations": 0.0, "bonds_along_the_face": 0.0, "share_with_under_four_bonds": 0.0}, "largest_force_left_ev_angstrom": 0.099, "quench_ps": 13.8, "structure_from_learned_potential": {"lattice_angstrom": [[10.88, 0.0, 0.0], [0.0, 10.88, 0.0], [0.0, 0.0, 30.433]], "sites_fractional": [["Si", 0.9726, 0.9673, 0.4485], ["Si", 0.2443, 0.28, 0.449], ["Si", 0.971, 0.4799, 0.4427], ["Si", 0.2709, 0.7698, 0.4503], ["Si", 0.466, 0.9856, 0.4509], ["Si", 0.7623, 0.2703, 0.4443], ["Si", 0.468, 0.4715, 0.449], ["Si", 0.767, 0.7576, 0.4496], ["Si", 0.118, 0.3796, 0.3987], ["Si", 0.3569, 0.1255, 0.4063], ["Si", 0.122, 0.869, 0.4043], ["Si", 0.3732, 0.6244, 0.4049], ["Si", 0.6143, 0.373, 0.4026], ["Si", 0.8713, 0.1187, 0.4042], ["Si", 0.6185, 0.8745, 0.408], ["Si", 0.8692, 0.6272, 0.4006], ["Si", 0.9963, 0.2441, 0.3577], ["Si", 0.2435, 0.998, 0.3588], ["Si", 0.0009, 0.7471, 0.3574], ["Si", 0.2495, 0.5039, 0.3574], ["Si", 0.4922, 0.2429, 0.3591], ["Si", 0.7437, 0.9965, 0.3596], ["Si", 0.5005, 0.7488, 0.3598], ["Si", 0.7438, 0.4975, 0.3578], ["Si", 0.125, 0.125, 0.3128], ["Si", 0.375, 0.375, 0.3128], ["Si", 0.125, 0.625, 0.3128], ["Si", 0.375, 0.875, 0.3128], ["Si", 0.625, 0.125, 0.3128], ["Si", 0.875, 0.375, 0.3128], ["Si", 0.625, 0.625, 0.3128], ["Si", 0.875, 0.875, 0.3128], ["Si", 0.0, 0.0, 0.2681], ["Si", 0.25, 0.25, 0.2681], ["Si", 0.0, 0.5, 0.2681], ["Si", 0.25, 0.75, 0.2681], ["Si", 0.5, 0.0, 0.2681], ["Si", 0.75, 0.25, 0.2681], ["Si", 0.5, 0.5, 0.2681], ["Si", 0.75, 0.75, 0.2681], ["Si", 0.125, 0.375, 0.2234], ["Si", 0.375, 0.125, 0.2234], ["Si", 0.125, 0.875, 0.2234], ["Si", 0.375, 0.625, 0.2234], ["Si", 0.625, 0.375, 0.2234], ["Si", 0.875, 0.125, 0.2234], ["Si", 0.625, 0.875, 0.2234], ["Si", 0.875, 0.625, 0.2234], ["Si", 0.0, 0.25, 0.1787], ["Si", 0.25, 0.0, 0.1787], ["Si", 0.0, 0.75, 0.1787], ["Si", 0.25, 0.5, 0.1787], ["Si", 0.5, 0.25, 0.1787], ["Si", 0.75, 0.0, 0.1787], ["Si", 0.5, 0.75, 0.1787], ["Si", 0.75, 0.5, 0.1787], ["Si", 0.125, 0.125, 0.1341], ["Si", 0.375, 0.375, 0.1341], ["Si", 0.125, 0.625, 0.1341], ["Si", 0.375, 0.875, 0.1341], ["Si", 0.625, 0.125, 0.1341], ["Si", 0.875, 0.375, 0.1341], ["Si", 0.625, 0.625, 0.1341], ["Si", 0.875, 0.875, 0.1341], ["Si", 0.9979, 0.0019, 0.0907], ["Si", 0.2529, 0.2517, 0.0879], ["Si", 0.9964, 0.501, 0.0909], ["Si", 0.2609, 0.7418, 0.0917], ["Si", 0.4997, 0.0039, 0.0871], ["Si", 0.7554, 0.2451, 0.0902], ["Si", 0.5017, 0.4987, 0.0875], ["Si", 0.7479, 0.7511, 0.0878], ["Si", 0.1253, 0.3824, 0.0469], ["Si", 0.3784, 0.134, 0.0401], ["Si", 0.1289, 0.8696, 0.0547], ["Si", 0.3848, 0.6288, 0.0409], ["Si", 0.6312, 0.368, 0.0465], ["Si", 0.8844, 0.1289, 0.0429], ["Si", 0.628, 0.8788, 0.0412], ["Si", 0.8681, 0.6176, 0.0451], ["Si", 0.9899, 0.2798, 0.9998], ["Si", 0.2574, 0.9777, 0.0084], ["Si", 0.0196, 0.7332, 0.0112], ["Si", 0.2238, 0.5305, 0.0032], ["Si", 0.5341, 0.2391, 0.9949], ["Si", 0.7398, 0.0245, 0.9996], ["Si", 0.4797, 0.7851, 0.9938], ["Si", 0.7653, 0.4706, 0.9989], ["O", 0.2977, 0.4436, 0.6335], ["O", 0.5611, 0.993, 0.8773], ["O", 0.8768, 0.3734, 0.9879], ["Zr", 0.9299, 0.9321, 0.8311], ["O", 0.9839, 0.0093, 0.6238], ["O", 0.47, 0.5796, 0.5922], ["O", 0.7662, 0.044, 0.6957], ["O", 0.0332, 0.0122, 0.4936], ["O", 0.1683, 0.7155, 0.7805], ["O", 0.8745, 0.2864, 0.6323], ["O", 0.4645, 0.2577, 0.7248], ["O", 0.5923, 0.7813, 0.6604], ["Al", 0.0113, 0.6222, 0.7895], ["O", 0.2036, 0.6409, 0.6005], ["O", 0.812, 0.7728, 0.8954], ["O", 0.7344, 0.6702, 0.4907], ["O", 0.8642, 0.0678, 0.556], ["O", 0.7912, 0.9887, 0.9494], ["Zr", 0.2854, 0.0589, 0.8302], ["O", 0.5056, 0.7603, 0.8458], ["O", 0.972, 0.5258, 0.6187], ["Al", 0.5023, 0.2361, 0.78], ["O", 0.3703, 0.8324, 0.6166], ["O", 0.8383, 0.7823, 0.676], ["O", 0.3139, 0.9155, 0.881], ["O", 0.7379, 0.4936, 0.5755], ["O", 0.6127, 0.515, 0.7106], ["Zr", 0.7721, 0.1584, 0.7481], ["Zr", 0.8307, 0.0952, 0.6264], ["Zr", 0.692, 0.1066, 0.9013], ["O", 0.4424, 0.3161, 0.5598], ["O", 0.1189, 0.6393, 0.6859], ["O", 0.1983, 0.3911, 0.8673], ["O", 0.2113, 0.2309, 0.7413], ["Zr", 0.3027, 0.3019, 0.683], ["Al", 0.1725, 0.9666, 0.9102], ["O", 0.1212, 0.6366, 0.9909], ["Al", 0.0655, 0.3652, 0.5219], ["O", 0.475, 0.0429, 0.5868], ["O", 0.417, 0.6862, 0.7653], ["Al", 0.7998, 0.3849, 0.8478], ["O", 0.3792, 0.6568, 0.6809], ["O", 0.2696, 0.4775, 0.9565], ["Zr", 0.938, 0.6363, 0.6791], ["O", 0.493, 0.343, 0.6489], ["Al", 0.8956, 0.8717, 0.928], ["O", 0.9039, 0.6349, 0.7454], ["O", 0.6917, 0.4983, 0.9544], ["Zr", 0.3051, 0.011, 0.6111], ["O", 0.2503, 0.6887, 0.8793], ["Al", 0.1408, 0.4819, 0.6215], ["O", 0.8304, 0.0582, 0.8672], ["O", 0.3614, 0.3703, 0.4613], ["Zr", 0.3099, 0.7503, 0.8211], ["Zr", 0.1143, 0.6382, 0.5414], ["O", 0.2197, 0.7075, 0.4956], ["Zr", 0.2303, 0.3737, 0.794], ["O", 0.0236, 0.9191, 0.894], ["Zr", 0.5287, 0.5402, 0.8225], ["O", 0.7113, 0.227, 0.4937], ["O", 0.1815, 0.9994, 0.9643], ["Zr", 0.3016, 0.5219, 0.8943], ["O", 0.3698, 0.2161, 0.813], ["O", 0.6944, 0.5133, 0.8631], ["O", 0.0061, 0.7755, 0.5546], ["Al", 0.6079, 0.4137, 0.915], ["O", 0.1573, 0.2654, 0.4923], ["O", 0.1877, 0.0175, 0.5658], ["Zr", 0.2486, 0.6108, 0.7301], ["Al", 0.9613, 0.3309, 0.6789], ["O", 0.6074, 0.1049, 0.7841], ["Al", 0.4743, 0.8593, 0.8928], ["O", 0.2841, 0.1335, 0.6569], ["O", 0.6658, 0.623, 0.7846], ["O", 0.1844, 0.1104, 0.8832], ["O", 0.3135, 0.4415, 0.7343], ["O", 0.9479, 0.2158, 0.7193], ["Zr", 0.6292, 0.5984, 0.5394], ["O", 0.556, 0.3827, 0.7954], ["O", 0.4811, 0.4914, 0.8888], ["Zr", 0.7778, 0.476, 0.7541], ["O", 0.8673, 0.8648, 0.4629], ["Al", 0.7174, 0.8869, 0.6821], ["O", 0.6366, 0.1268, 0.9779], ["O", 0.371, 0.8745, 0.4657], ["O", 0.6215, 0.8576, 0.7364], ["O", 0.7503, 0.8617, 0.8168], ["O", 0.9216, 0.3416, 0.8806], ["Zr", 0.016, 0.9588, 0.5573], ["Al", 0.3527, 0.6647, 0.6221], ["Zr", 0.542, 0.6851, 0.7152], ["O", 0.3885, 0.9291, 0.7991], ["O", 0.5076, 0.0615, 0.4943], ["O", 0.1098, 0.496, 0.7747], ["O", 0.7094, 0.3049, 0.7164], ["Al", 0.8115, 0.2088, 0.5381], ["O", 0.9613, 0.7481, 0.8237], ["Al", 0.4351, 0.422, 0.603], ["O", 0.5254, 0.5147, 0.4953], ["Zr", 0.0759, 0.2692, 0.8897], ["O", 0.7059, 0.9562, 0.6248], ["O", 0.6841, 0.2869, 0.8843], ["Zr", 0.5836, 0.9153, 0.7972], ["Zr", 0.0657, 0.1404, 0.7638], ["O", 0.0576, 0.2425, 0.9546], ["O", 0.3366, 0.5338, 0.8212], ["O", 0.9015, 0.0497, 0.7802], ["Zr", 0.7869, 0.6799, 0.8411], ["O", 0.1363, 0.447, 0.5634], ["O", 0.7981, 0.3177, 0.7936], ["Zr", 0.5575, 0.8701, 0.602], ["O", 0.8703, 0.3721, 0.4562], ["O", 0.3679, 0.883, 0.9963], ["Al", 0.5697, 0.3589, 0.6974], ["O", 0.8788, 0.4604, 0.6972], ["O", 0.9224, 0.3244, 0.547], ["Al", 0.8674, 0.4167, 0.5944], ["O", 0.0937, 0.2439, 0.8151], ["O", 0.0313, 0.5092, 0.4923], ["O", 0.1283, 0.9934, 0.8028], ["O", 0.6952, 0.2041, 0.5794], ["O", 0.5055, 0.7808, 0.9412], ["O", 0.9537, 0.8145, 0.975], ["O", 0.6011, 0.7756, 0.553], ["Zr", 0.5418, 0.1781, 0.5443], ["O", 0.8855, 0.5257, 0.8171], ["O", 0.5155, 0.3091, 0.9491], ["O", 0.1135, 0.3631, 0.6653]]}, "structure_after_r2scan": {"lattice_angstrom": [[10.88, 0.0, 0.0], [0.0, 10.88, 0.0], [0.0, 0.0, 30.433]], "sites_fractional": [["Si", 0.9758, 0.9699, 0.447], ["Si", 0.2488, 0.2836, 0.4469], ["Si", 0.9741, 0.4828, 0.4408], ["Si", 0.2748, 0.7731, 0.4484], ["Si", 0.4692, 0.9893, 0.4488], ["Si", 0.766, 0.2732, 0.4428], ["Si", 0.4714, 0.4754, 0.4476], ["Si", 0.7702, 0.7615, 0.4474], ["Si", 0.1207, 0.3821, 0.3975], ["Si", 0.3588, 0.1281, 0.4054], ["Si", 0.124, 0.8709, 0.4036], ["Si", 0.3756, 0.627, 0.404], ["Si", 0.6163, 0.3749, 0.4021], ["Si", 0.8736, 0.121, 0.4037], ["Si", 0.6201, 0.8772, 0.4074], ["Si", 0.8711, 0.6297, 0.3996], ["Si", 0.9979, 0.2459, 0.3571], ["Si", 0.2455, 0.9994, 0.3581], ["Si", 0.0028, 0.7489, 0.3566], ["Si", 0.2519, 0.5059, 0.3565], ["Si", 0.4938, 0.2446, 0.3585], ["Si", 0.7458, 0.9977, 0.359], ["Si", 0.5025, 0.7508, 0.359], ["Si", 0.7456, 0.4985, 0.3573], ["Si", 0.125, 0.125, 0.3128], ["Si", 0.375, 0.375, 0.3128], ["Si", 0.125, 0.625, 0.3128], ["Si", 0.375, 0.875, 0.3128], ["Si", 0.625, 0.125, 0.3128], ["Si", 0.875, 0.375, 0.3128], ["Si", 0.625, 0.625, 0.3128], ["Si", 0.875, 0.875, 0.3128], ["Si", 0.0, 0.0, 0.2681], ["Si", 0.25, 0.25, 0.2681], ["Si", 0.0, 0.5, 0.2681], ["Si", 0.25, 0.75, 0.2681], ["Si", 0.5, 0.0, 0.2681], ["Si", 0.75, 0.25, 0.2681], ["Si", 0.5, 0.5, 0.2681], ["Si", 0.75, 0.75, 0.2681], ["Si", 0.125, 0.375, 0.2234], ["Si", 0.375, 0.125, 0.2234], ["Si", 0.125, 0.875, 0.2234], ["Si", 0.375, 0.625, 0.2234], ["Si", 0.625, 0.375, 0.2234], ["Si", 0.875, 0.125, 0.2234], ["Si", 0.625, 0.875, 0.2234], ["Si", 0.875, 0.625, 0.2234], ["Si", 0.0, 0.25, 0.1787], ["Si", 0.25, 0.0, 0.1787], ["Si", 0.0, 0.75, 0.1787], ["Si", 0.25, 0.5, 0.1787], ["Si", 0.5, 0.25, 0.1787], ["Si", 0.75, 0.0, 0.1787], ["Si", 0.5, 0.75, 0.1787], ["Si", 0.75, 0.5, 0.1787], ["Si", 0.125, 0.125, 0.1341], ["Si", 0.375, 0.375, 0.1341], ["Si", 0.125, 0.625, 0.1341], ["Si", 0.375, 0.875, 0.1341], ["Si", 0.625, 0.125, 0.1341], ["Si", 0.875, 0.375, 0.1341], ["Si", 0.625, 0.625, 0.1341], ["Si", 0.875, 0.875, 0.1341], ["Si", 0.9996, 0.0006, 0.0905], ["Si", 0.2527, 0.2513, 0.0878], ["Si", 0.997, 0.5002, 0.0904], ["Si", 0.26, 0.7429, 0.0912], ["Si", 0.5, 0.003, 0.087], ["Si", 0.7553, 0.2454, 0.0901], ["Si", 0.5017, 0.4991, 0.0875], ["Si", 0.7491, 0.7494, 0.0876], ["Si", 0.1265, 0.3817, 0.0458], ["Si", 0.3774, 0.132, 0.0397], ["Si", 0.1283, 0.8689, 0.0529], ["Si", 0.3849, 0.6294, 0.0403], ["Si", 0.6305, 0.3683, 0.0461], ["Si", 0.8865, 0.1296, 0.0428], ["Si", 0.6283, 0.8773, 0.0407], ["Si", 0.8693, 0.6174, 0.0439], ["Si", 0.9902, 0.2806, 0.9989], ["Si", 0.2582, 0.9767, 0.007], ["Si", 0.0214, 0.7309, 0.0092], ["Si", 0.2254, 0.5304, 0.0026], ["Si", 0.533, 0.2365, 0.9957], ["Si", 0.7409, 0.025, 0.0006], ["Si", 0.4797, 0.7858, 0.9932], ["Si", 0.7661, 0.4689, 0.9987], ["O", 0.3049, 0.4395, 0.6295], ["O", 0.5604, 0.9976, 0.8775], ["O", 0.876, 0.3716, 0.9855], ["Zr", 0.9213, 0.9369, 0.833], ["O", 0.991, 0.0124, 0.6227], ["O", 0.4763, 0.5854, 0.5902], ["O", 0.775, 0.0472, 0.6954], ["O", 0.0389, 0.0134, 0.4922], ["O", 0.1729, 0.7229, 0.7797], ["O", 0.8848, 0.2909, 0.6311], ["O", 0.4732, 0.2658, 0.7231], ["O", 0.5984, 0.785, 0.6584], ["Al", 0.0178, 0.6302, 0.7877], ["O", 0.211, 0.642, 0.5993], ["O", 0.8195, 0.7967, 0.889], ["O", 0.7404, 0.6726, 0.4888], ["O", 0.874, 0.0723, 0.5551], ["O", 0.7938, 0.993, 0.9499], ["Zr", 0.3004, 0.0665, 0.8305], ["O", 0.508, 0.7605, 0.8453], ["O", 0.9796, 0.5297, 0.6176], ["Al", 0.512, 0.2451, 0.7782], ["O", 0.378, 0.837, 0.6146], ["O", 0.8432, 0.7861, 0.6746], ["O", 0.3184, 0.9174, 0.8801], ["O", 0.7455, 0.4974, 0.5736], ["O", 0.6234, 0.522, 0.7092], ["Zr", 0.7856, 0.164, 0.7471], ["Zr", 0.8384, 0.0993, 0.625], ["Zr", 0.6876, 0.1125, 0.9034], ["O", 0.4556, 0.3222, 0.5574], ["O", 0.1252, 0.6526, 0.6854], ["O", 0.2071, 0.3961, 0.866], ["O", 0.2178, 0.2421, 0.7396], ["Zr", 0.3123, 0.3092, 0.6818], ["Al", 0.1772, 0.9724, 0.9089], ["O", 0.1229, 0.6348, 0.9885], ["Al", 0.071, 0.3685, 0.5198], ["O", 0.4816, 0.0476, 0.585], ["O", 0.4176, 0.6993, 0.762], ["Al", 0.8046, 0.3893, 0.8474], ["O", 0.386, 0.6585, 0.6784], ["O", 0.2742, 0.4786, 0.9554], ["Zr", 0.9455, 0.6413, 0.6777], ["O", 0.5045, 0.3531, 0.6474], ["Al", 0.8997, 0.8815, 0.9276], ["O", 0.9094, 0.6402, 0.7439], ["O", 0.6914, 0.4969, 0.954], ["Zr", 0.3133, 0.0163, 0.6104], ["O", 0.2526, 0.6914, 0.8777], ["Al", 0.1489, 0.4835, 0.619], ["O", 0.8231, 0.065, 0.8677], ["O", 0.365, 0.3739, 0.4601], ["Zr", 0.3142, 0.7565, 0.8204], ["Zr", 0.1206, 0.6407, 0.5395], ["O", 0.2264, 0.7099, 0.4943], ["Zr", 0.2366, 0.3805, 0.7927], ["O", 0.026, 0.931, 0.8926], ["Zr", 0.5366, 0.546, 0.823], ["O", 0.7178, 0.229, 0.4927], ["O", 0.1817, 0.0038, 0.9631], ["Zr", 0.3077, 0.5264, 0.8942], ["O", 0.3794, 0.2256, 0.8111], ["O", 0.7029, 0.5218, 0.861], ["O", 0.0155, 0.78, 0.5531], ["Al", 0.6067, 0.4091, 0.9165], ["O", 0.1614, 0.2677, 0.4903], ["O", 0.1974, 0.0216, 0.5649], ["Zr", 0.2546, 0.619, 0.7292], ["Al", 0.9704, 0.335, 0.6782], ["O", 0.6147, 0.1122, 0.7815], ["Al", 0.4784, 0.8596, 0.8927], ["O", 0.2942, 0.1409, 0.6557], ["O", 0.67, 0.6313, 0.7836], ["O", 0.1919, 0.1157, 0.8817], ["O", 0.3211, 0.4503, 0.7329], ["O", 0.9571, 0.2174, 0.7179], ["Zr", 0.6363, 0.6028, 0.5373], ["O", 0.5664, 0.3921, 0.7929], ["O", 0.4872, 0.4884, 0.8876], ["Zr", 0.7845, 0.4817, 0.7533], ["O", 0.87, 0.8684, 0.4614], ["Al", 0.7231, 0.8918, 0.6808], ["O", 0.637, 0.1257, 0.9786], ["O", 0.3737, 0.8788, 0.4639], ["O", 0.6232, 0.8658, 0.7336], ["O", 0.7511, 0.8668, 0.813], ["O", 0.9296, 0.3481, 0.8787], ["Zr", 0.0258, 0.9628, 0.5557], ["Al", 0.3598, 0.6706, 0.6201], ["Zr", 0.5465, 0.6906, 0.7132], ["O", 0.3981, 0.9342, 0.7984], ["O", 0.5135, 0.0649, 0.4922], ["O", 0.1179, 0.5047, 0.7731], ["O", 0.7176, 0.3091, 0.7158], ["Al", 0.8192, 0.2122, 0.537], ["O", 0.9648, 0.7558, 0.821], ["Al", 0.4456, 0.4268, 0.6008], ["O", 0.5286, 0.5216, 0.4938], ["Zr", 0.0828, 0.2747, 0.8889], ["O", 0.7116, 0.9617, 0.6241], ["O", 0.6879, 0.2932, 0.8836], ["Zr", 0.5867, 0.9255, 0.7942], ["Zr", 0.0794, 0.1441, 0.7634], ["O", 0.0584, 0.2445, 0.953], ["O", 0.3457, 0.5427, 0.8199], ["O", 0.913, 0.0577, 0.782], ["Zr", 0.7917, 0.6852, 0.8384], ["O", 0.1415, 0.4495, 0.5613], ["O", 0.8058, 0.3239, 0.7929], ["Zr", 0.5655, 0.8743, 0.6], ["O", 0.8742, 0.3748, 0.455], ["O", 0.3672, 0.8838, 0.9911], ["Al", 0.58, 0.366, 0.6961], ["O", 0.8886, 0.4637, 0.697], ["O", 0.9289, 0.3286, 0.5456], ["Al", 0.8751, 0.4208, 0.5929], ["O", 0.101, 0.2518, 0.8139], ["O", 0.0362, 0.5125, 0.4904], ["O", 0.1542, 0.0028, 0.7989], ["O", 0.7034, 0.2053, 0.5783], ["O", 0.511, 0.7773, 0.9404], ["O", 0.9573, 0.8069, 0.9709], ["O", 0.6113, 0.781, 0.5513], ["Zr", 0.5511, 0.1817, 0.5418], ["O", 0.8922, 0.5326, 0.8153], ["O", 0.5158, 0.3005, 0.948], ["O", 0.1215, 0.3709, 0.6643]]}, "definitions": "The barrier for holes is the channel's valence edge less the insulator's, and that for electrons is the insulator's conduction edge less the channel's. By our own rule, the glass's valence edge passes over one filled level for every 20 anions, which in oxides usually puts it 0.2 to 0.7 eV under the highest, and with nitrogen can put it further. Its conduction edge passes over up to as many empty levels that are spread over fewer than ten atoms.", "run_times": ["r²SCAN and HSE06 on the channel's crystal in our DFT code (8 atoms): 26 s on 16 vCPUs (Intel Xeon).", "melt, quench and vibrations of the glass with PET-MAD, 6 runs (112 atoms): 2,454 to 3,212 s each on 4 vCPUs (AMD EPYC).", "r²SCAN relaxation of the glass in our DFT code, 6 runs (112 atoms): 98 to 473 s each on 16 vCPUs (AMD EPYC, Intel Xeon).", "levels of the glass in our DFT code, once with HSE06 and twice with dielectric-dependent PBE0, 6 runs (112 atoms): 279 to 484 s each on 16 vCPUs (AMD EPYC, Intel Xeon).", "melt and quench of the insulator on the channel with PET-MAD, 10 runs (216 atoms): 499 to 1,306 s each on 16 vCPUs (AMD EPYC, Intel Xeon).", "r²SCAN relaxation of the stack in our DFT code, 10 runs (216 atoms): 125 to 631 s each on 16 vCPUs (Intel Xeon)."]}